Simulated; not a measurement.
{"formula": "CrNb4S8", "space_group": "P6_3/mmc", "property": "Bader charges", "method": {"name": "r²SCAN, with Bader's analysis of the density", "program": "our DFT code", "known_error": "In our tests on over 100 crystals, our DFT code's and VASP's mean charges of an element differed by 0.01 e in the median, and by about 0.3 e at most, in perchlorates, where our DFT code's match a calculation with all the electrons."}, "notes": ["Sites are numbered by element in the order of the structure's list, and are given only where an element's atoms differ by 0.05 e or more.", "A Bader charge is not an oxidation state: in a salt it's usually smaller, and in an alloy it also counts how the atoms share the space.", "Our own script averages the atoms' charges, and gives any maximum of the density on a bond between two like atoms of a non-metal or metalloid to those atoms.", "Electrons between the atoms, as in an electride, count as an atom's unless the density has a maximum there.", "The remaining notes are on the crystal's structure and ground state.", "Without a U, r²SCAN can turn an insulating sulfide or selenide with moments into a metal, as r²SCAN did GaV₄S₈ in our tests, though most such metals had no gap in HSE06 either.", "r²SCAN can give a metal moments that are too large, or that the real one lacks, and can choose the wrong order."], "structure": {"cell": {"a": 6.682, "c": 12.106}, "sites": [["Cr", "2a", 0, 0, 0], ["Nb", "2b", 0, 0, 0.25], ["Nb", "6h", 0.4937, 0.9874, 0.25], ["S", "4f", "1/3", "2/3", 0.1185], ["S", "12k", 0.1661, 0.3322, 0.6212]], "relaxed_in": "r²SCAN", "starting_structure": "a calculated one from the Materials Project"}, "values": {"mean_charges_e": {"Cr": 1.35, "Nb": 1.57, "S": -0.95}, "charges_of_unlike_sites_e": {"S1": -0.87, "S2": -0.98}, "mean_basin_volumes_Å3": {"Cr": 9.8, "Nb": 13.1, "S": 21.5}}, "ground_state": {"method": "r²SCAN", "program": "our DFT code", "energy_above_hull_meV_per_atom": 0, "magnetic_order": "antiferromagnetic"}, "run_times": {"this_property": ["Our DFT code, r²SCAN single point with Bader charges (52 atoms, 128 k-points, spin-polarised): 3.2 min on 16 vCPUs (AMD EPYC)."]}}